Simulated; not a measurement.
{"property": "core-level binding energies and their shifts (XPS)", "surface": "bare TiN(100)", "species": "Si2Cl6 (hexachlorodisilane), adsorbed whole. 5 of its Cl are each bonded to 1 Ti of the surface; 1 of its Si is bonded to 1 Ti of the surface; 1 of its Si is bonded to 1 N of the surface.", "structure_from": "r²SCAN+rVV10 in our DFT code relaxed it, after a search with a learned potential. It's the lowest structure found in which the adsorbate stays whole, and its reactions, which may lead lower, weren't searched for. In that functional it lies at -3.06 eV from the clean slab and the free adsorbate.", "series": ["Core levels after adsorption of Si2Cl6 on the metals, nitrides and oxides that meet in selective deposition, changing the surface"], "slab": "The slab was cut from the bulk crystal, with 4 atomic layers. The lowest 2 are held at the bulk's places. Here its cell has 52 Ti, 52 N, 2 Si and 6 Cl in all, on 1.16 nm², which makes 0.86 of the added species per nm².", "definition": "A binding energy is the energy that takes one electron out of that atom's core shell, with the other electrons relaxed and the nuclei held, as in the main line of an X-ray photoelectron spectrum (XPS). It counts from the Fermi level. For a shift from a gas, the clean face's work function is added. A shift is this line less the other, so that a positive one is a higher binding energy. Its initial-state part is the change in the depth of the shell's Kohn–Sham level without a hole, and its final-state part is the rest, which is negative where the hole is better screened. Satellites, multiplets and vibrations are left out.", "method": "Plane-wave PAW DFT in VASP 6.6.1, in r²SCAN, RPBE and PBEsol, all on that one structure, with a cutoff of 450 eV, real-space projectors, Gaussian smearing of 0.15 eV, a Γ-centred 3×3 mesh, and the Coulomb kernel cut off across the vacuum. The PAW files are Ti_sv, N_GW, Si_GW and Cl_GW. Each energy is the difference of two self-consistent total energies, with and without the hole (ΔSCF). The hole is spherical and has no spin, and the rest of the core is frozen. The runs have no spin. The electron goes to the Fermi level. Our own classical correction, for a charge and its mirror image with the calculated dipole, takes out the repulsion of the hole's periodic images. Charges are Bader's, from critic2, and count the hole's own. They're only a rough guide to a shift, since a hole makes its atom's basin swell, and the border between two atoms of one element moves easily. So a species' gain of Bader electrons overstates what the hole draws from the slab, most of all where its atom is bonded to the surface. A bond here is a distance within about 0.4 Å of the sum of two covalent radii.", "scale": "The calculation gives only differences, so each functional is made to match one measured line of each element, which no shift depends on: Si 2p3/2 at 107.1 eV in SiH4 gas (our estimate from the 107.3 eV that Ozaki et al., 2016 give for Si 2p, which we take for the doublet's centre); Cl 2p3/2 at 207.39 eV in HCl gas (as given by Beach, 1985); Ti 2p3/2 at 453.8 eV from the Fermi level in titanium (as given by the X-Ray Data Booklet); N 1s at 405.52 eV in NH3 gas (as given by Jana and Herbert, 2023).", "known_errors": "Our lab check was on faces of metals, clean and with atoms or small molecules. r²SCAN missed 19 measured shifts of the substrate's own top atoms by 0.07 eV on average, or 20% of their mean size (RPBE by 0.06 eV and PBEsol by 0.06 eV), and by 0.1 at most, and had the right sign in 15 of the 15 of 0.2 eV or more. It missed 34 binding energies by 0.20 eV on average, or 0.05% (RPBE by 0.26 eV and PBEsol by 0.27 eV), and by 0.7 at most. In a change of those from one species or surface to another it missed by 0.29 eV, or 23% of the changes' mean size. That met our own marks. It had no case like this one, with such a species on this sort of substrate, so these values' errors may be larger. The scale of Ti is set in a metallic crystal, and carries over to other materials less well. On such scales r²SCAN's binding energies of gases were off from measurements by -0.1 to +0.1 eV for Sn, -1.2 to -0.3 eV for Ti, -1.1 to -0.3 eV for Cr, +0.3 to +0.4 eV for Fe and +0.2 to +0.9 eV for Co (at most 0.3%), and no other element was tested. A distance between such a line and another element's has that error too, and shifts between like compounds should be surer. On the molecules by which we chose the PAW files, r²SCAN's shifts differed on average from those of all-electron PySCF, whose whole core relaxes, by 0.18 eV for Si (7%; 6 molecules; 0.11 eV in the final-state part alone), 0.09 eV for Cl (3%; 7 molecules; 0.03 eV in the final-state part alone), 0.09 eV for Ti (3%; 3 molecules; 0.10 eV in the final-state part alone) and 0.04 eV for N (1%; 8 molecules; 0.02 eV in the final-state part alone). In tests on Al, Cu or Ru, a line moved by 0.02 eV on average and 0.07 at most with the holes twice as far apart, at the same coverage (6 holes, in PBEsol); by 0.01 eV on average and 0.02 at most with a finer k-mesh (6 holes, in PBEsol); by 0.04 eV on average and 0.14 at most with a cutoff of 600 eV and exact projectors (6 holes, in r²SCAN). At the top of a tall species the holes' distance moved one by 0.11 eV. No thicker slab of a metal was tested. No shift of a surface species from a free molecule was checked against measurements, and such a one also has the error of the face's vacuum level. The lines are for this coverage, and include the field of the species in the other cells. In three PBEsol tests outside metals, a quarter of the coverage moved a line by 0.14 to 0.37 eV, or 14 to 27% of the species' change to the vacuum level. A line also depends on its structure: bonds 0.02 Å shorter moved one molecule's Hf 4f by 0.22 eV.", "doubts_on_the_structure": ["It counts as whole, but has 1 Si–Si and 2 Si–Cl bonds stretched by over 18%, and so has gone part of the way to a reaction."], "substrate": {"about": "Its own lines are of a hole in a supercell of 128 atoms of the bulk crystal, at the slab's calculated lattice. The scales' crystals have lattices of their own, so even a pure metal's line can differ a little from the one that sets its scale.", "binding_energy_eV": {"Ti 2p3/2": {"r²SCAN": 454.73, "RPBE": 454.75, "PBEsol": 454.76}, "N 1s": {"r²SCAN": 397.22, "RPBE": 397.22, "PBEsol": 397.43}}, "clean_face's_work_function_eV": {"r²SCAN": 2.71, "RPBE": 2.63, "PBEsol": 2.91}, "work_function_with_the_species_in_r²SCAN_eV": 4.71}, "lines": [{"line": "Si 2p3/2", "atom": "Si1", "which_is": "Si in Si2Cl6, bonded to 3 Cl, and to N of the surface", "atoms_like_it_with_itself": 1, "bond_lengths_ang": {"Cl": [2.36, 2.47, 2.47], "surface N": [1.84]}, "height_over_the_clean_face's_outermost_heavy_atom_ang": 2.1, "binding_energy_eV": {"r²SCAN": 100.87, "RPBE": 100.84, "PBEsol": 100.91}, "shifts": [{"from": "free Si2Cl6's Si bonded to 3 Cl and Si", "eV": {"r²SCAN": -5.61, "RPBE": -5.48, "PBEsol": -5.23}, "initial-state_part_in_r²SCAN_eV": -3.13, "final-state_part_in_r²SCAN_eV": -2.48}], "in_r²SCAN": {"bader_charge_without_and_with_the_hole_e": [1.51, 1.16], "species'_gain_of_bader_electrons_with_the_hole": 0.95, "correction_for_the_hole's_images_already_included_eV": -0.01}}, {"line": "Cl 2p3/2", "atom": "Cl2", "which_is": "Cl in Si2Cl6, bonded to Si, and to Ti of the surface", "atoms_like_it_with_itself": 3, "bond_lengths_ang": {"Si": [2.47], "surface Ti": [2.43]}, "height_over_the_clean_face's_outermost_heavy_atom_ang": 2.4, "binding_energy_eV": {"r²SCAN": 198.48, "RPBE": 198.45, "PBEsol": 198.48}, "shifts": [{"from": "free Si2Cl6's Cl bonded to Si", "eV": {"r²SCAN": -5.27, "RPBE": -5.25, "PBEsol": -5.04}, "initial-state_part_in_r²SCAN_eV": -2.65, "final-state_part_in_r²SCAN_eV": -2.62}], "in_r²SCAN": {"bader_charge_without_and_with_the_hole_e": [-0.67, -0.04], "species'_gain_of_bader_electrons_with_the_hole": 0.56, "range_of_the_like_atoms'_initial-state_shifts_from_this_one_eV": [0.0, 0.25], "correction_for_the_hole's_images_already_included_eV": -0.02}}, {"line": "Cl 2p3/2", "atom": "Cl3", "which_is": "Cl in Si2Cl6, bonded to Si, and to Ti of the surface", "atoms_like_it_with_itself": 2, "bond_lengths_ang": {"Si": [2.24], "surface Ti": [2.62]}, "height_over_the_clean_face's_outermost_heavy_atom_ang": 2.5, "binding_energy_eV": {"r²SCAN": 199.43, "RPBE": 199.34, "PBEsol": 199.34}, "shifts": [{"from": "free Si2Cl6's Cl bonded to Si", "eV": {"r²SCAN": -4.32, "RPBE": -4.36, "PBEsol": -4.17}, "initial-state_part_in_r²SCAN_eV": -1.93, "final-state_part_in_r²SCAN_eV": -2.39}], "in_r²SCAN": {"bader_charge_without_and_with_the_hole_e": [-0.73, -0.07], "species'_gain_of_bader_electrons_with_the_hole": 0.57, "correction_for_the_hole's_images_already_included_eV": -0.03}}, {"line": "Si 2p3/2", "atom": "Si4", "which_is": "Si in Si2Cl6, bonded to 3 Cl, and to Ti of the surface", "atoms_like_it_with_itself": 1, "bond_lengths_ang": {"Cl": [2.06, 2.24, 2.24], "surface Ti": [2.7]}, "height_over_the_clean_face's_outermost_heavy_atom_ang": 2.5, "binding_energy_eV": {"r²SCAN": 101.7, "RPBE": 101.61, "PBEsol": 101.65}, "shifts": [{"from": "free Si2Cl6's Si bonded to 3 Cl and Si", "eV": {"r²SCAN": -4.77, "RPBE": -4.72, "PBEsol": -4.49}, "initial-state_part_in_r²SCAN_eV": -2.32, "final-state_part_in_r²SCAN_eV": -2.45}], "in_r²SCAN": {"bader_charge_without_and_with_the_hole_e": [1.55, 1.0], "species'_gain_of_bader_electrons_with_the_hole": 0.82, "correction_for_the_hole's_images_already_included_eV": -0.01}}, {"line": "Cl 2p3/2", "atom": "Cl5", "which_is": "Cl in Si2Cl6, bonded to Si", "atoms_like_it_with_itself": 1, "bond_lengths_ang": {"Si": [2.06]}, "height_over_the_clean_face's_outermost_heavy_atom_ang": 4.6, "doubt": "The hole draws much of an electron from the slab, although it lies over 4 Å above the surface. That state may be weak in a spectrum, whose main line would then lie higher.", "binding_energy_eV": {"r²SCAN": 199.53, "RPBE": 199.47, "PBEsol": 199.46}, "shifts": [{"from": "free Si2Cl6's Cl bonded to Si", "eV": {"r²SCAN": -4.22, "RPBE": -4.24, "PBEsol": -4.06}, "initial-state_part_in_r²SCAN_eV": -2.36, "final-state_part_in_r²SCAN_eV": -1.86}], "in_r²SCAN": {"bader_charge_without_and_with_the_hole_e": [-0.73, -0.05], "species'_gain_of_bader_electrons_with_the_hole": 0.64, "correction_for_the_hole's_images_already_included_eV": -0.14}}, {"line": "Ti 2p3/2", "atom": "Ti6", "which_is": "surface Ti bonded to 5 N, and to Cl of the species", "atoms_like_it_with_itself": 5, "bond_lengths_ang": {"N": [2.06, 2.07, 2.11, 2.13, 2.13], "species Cl": [2.62]}, "height_over_the_clean_face's_outermost_heavy_atom_ang": -0.1, "binding_energy_eV": {"r²SCAN": 454.96, "RPBE": 454.94, "PBEsol": 454.93}, "shifts": [{"from": "the substrate's own line", "eV": {"r²SCAN": 0.23, "RPBE": 0.18, "PBEsol": 0.18}, "initial-state_part_in_r²SCAN_eV": 0.31, "final-state_part_in_r²SCAN_eV": -0.08}], "in_r²SCAN": {"bader_charge_without_and_with_the_hole_e": [1.87, 1.5], "correction_for_the_hole's_images_already_included_eV": 0.0}}, {"line": "N 1s", "atom": "N7", "which_is": "surface N bonded to 5 Ti, and to Si of the species", "atoms_like_it_with_itself": 1, "bond_lengths_ang": {"Ti": [2.22, 2.22, 2.23, 2.24, 2.4], "species Si": [1.84]}, "height_over_the_clean_face's_outermost_heavy_atom_ang": 0.3, "binding_energy_eV": {"r²SCAN": 397.3, "RPBE": 397.26, "PBEsol": 397.48}, "shifts": [{"from": "the substrate's own line", "eV": {"r²SCAN": 0.08, "RPBE": 0.04, "PBEsol": 0.05}, "initial-state_part_in_r²SCAN_eV": 0.02, "final-state_part_in_r²SCAN_eV": 0.06}], "in_r²SCAN": {"bader_charge_without_and_with_the_hole_e": [-2.0, -1.62], "correction_for_the_hole's_images_already_included_eV": 0.0}}, {"line": "Ti 2p3/2", "atom": "Ti8", "which_is": "surface Ti bonded to 5 N, and to Si of the species", "atoms_like_it_with_itself": 1, "bond_lengths_ang": {"N": [2.05, 2.07, 2.12, 2.13, 2.22], "species Si": [2.7]}, "height_over_the_clean_face's_outermost_heavy_atom_ang": -0.1, "binding_energy_eV": {"r²SCAN": 454.65, "RPBE": 454.64, "PBEsol": 454.63}, "shifts": [{"from": "the substrate's own line", "eV": {"r²SCAN": -0.08, "RPBE": -0.11, "PBEsol": -0.13}, "initial-state_part_in_r²SCAN_eV": -0.08, "final-state_part_in_r²SCAN_eV": 0.0}], "in_r²SCAN": {"bader_charge_without_and_with_the_hole_e": [1.77, 1.39], "correction_for_the_hole's_images_already_included_eV": 0.0}}], "agreement_of_the_functionals": {"shifts_whose_sign_they_agree_on": 6, "shifts_whose_sign_they_disagree_on": 0, "other_shifts_within_0.1_eV_of_zero_in_one_or_more": 2, "their_mean_span": "0.18 eV, or 6% of the shifts' mean size"}, "clean_face's_top_atoms'_binding_energies_in_r²SCAN_eV": ["N bonded to 5 Ti, 0.0 Å deep: 396.83", "Ti bonded to 5 N, 0.2 Å deep: 454.80", "N bonded to 6 Ti, 2.2 Å deep: 397.44", "Ti bonded to 6 N, 2.2 Å deep: 454.55"], "structure": {"about": "In Å, with z along the outward normal. The atoms with lines are numbered, and the rest of the species and the slab's nearest atoms follow.", "cell_ang": [[10.77, 0.0, 0.0], [0.0, 10.77, 0.0], [0.0, 0.0, 21.0]], "atoms": ["Si1 0.00 0.00 0.00", "Cl2 2.41 0.51 0.24", "Cl3 -0.92 -4.43 0.37", "Si4 0.53 -2.72 0.39", "Cl5 0.47 -2.39 2.42", "Ti6 -1.27 -4.51 -2.22", "N7 -0.01 0.07 -1.84", "Ti8 0.41 -2.07 -2.23", "Cl -2.42 -0.46 0.24", "Cl -0.46 2.29 0.30", "Cl 2.55 -3.72 0.37", "N 0.82 -4.09 -2.23", "N -1.26 -4.48 -4.29", "N 0.39 -1.99 -4.29", "N -0.85 -6.54 -2.20", "N -3.34 -4.90 -2.17", "N -1.69 -2.43 -2.22", "N 2.49 -1.59 -2.22", "Ti -0.43 2.23 -2.17", "Ti 2.15 0.50 -2.18", "Ti -2.19 -0.35 -2.17", "Ti -0.02 0.08 -4.25", "Ti 2.91 -3.67 -2.22", "Ti 0.81 -4.04 -4.31", "Ti -1.65 -2.39 -4.30", "Ti 2.44 -1.58 -4.30", "Ti -3.32 -4.89 -4.31", "Ti -0.84 -6.57 -4.31", "Ti -2.93 -6.97 -2.31", "Ti 1.24 -6.12 -2.31", "Ti -3.74 -2.84 -2.31", "N 1.66 -8.19 -2.22", "N -2.52 -9.03 -2.21", "N 4.16 0.91 -2.23", "N -4.19 -0.76 -2.23"]}, "run_times": ["the ground state of a slab in VASP, in PBEsol and then RPBE and then r²SCAN (112 atoms): 2,738 s on 16 vCPUs (AMD EPYC).", "a core hole of a slab in VASP, in PBEsol and then RPBE and then r²SCAN, 8 runs (112 atoms): 2,038 to 5,060 s each on 16 vCPUs (AMD EPYC)."]}